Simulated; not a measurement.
{"formula": "Hg2Cd", "space_group": "I4/mmm", "property": "surface energy and work function", "of": {"face": "(1 1 0)", "termination": "Hg2Cd, with Hg2Cd at 2.89 Å beneath it as cut"}, "method": {"name": "r²SCAN on a slab", "program": "dft", "known_error": "In our r²SCAN tests, work functions were 0.2 eV too low on average and up to 0.7 (37 faces of 16 crystals), and five elements' mean surface energies within 21% of measurement; compounds' are untested."}, "notes": ["The surface stress is rough: in our test on one face of a metal, it went from 0.8 to 1.9 N/m with the mesh and the thickness.", "The cut breaks 16.1 Hg–Cd (3.22 Å) and 8.1 Hg–Hg (3.22 Å) bonds per nm², for the two new faces together.", "The slab is bare and stoichiometric. A learned potential (PET-OMat) chose its cut and starting positions, from which r²SCAN relaxed it. A reconstruction may have been missed, and no other thickness was tried.", "The values leave out spin–orbit coupling."], "caution": "Some of these results are doubtful; see the notes after them.", "values": {"surface_energy_J_per_m2": 0.29, "work_function_eV": 4.0, "tensile_surface_stress_averaged_over_directions_N_per_m": 0.5, "outer_atoms_move_out_from_slab_middle_A": {"Hg": 0.01, "Cd": -0.16}}, "structure": {"cell": {"a": 4.082, "c": 8.589}, "sites": [["Hg", "4e", 0, 0, 0.3328], ["Cd", "2a", 0, 0, 0]], "relaxed_in": "r²SCAN", "starting_structure": "a calculated one from the Materials Project", "slab": {"atoms": 15, "thickness_A": 14.4, "surface_cell": {"a": 5.17, "b": 5.17, "gamma": 112.2}}}, "ground_state": {"method": "r²SCAN", "program": "dft", "energy_above_hull_meV_per_atom": 8, "magnetic_order": "none"}, "notes_on_the_results": {"notes": ["The atoms of so soft a crystal can stay where the learned potential left them, with forces under the limit, so the outer atoms' moves are unsure.", "The remaining notes are on the crystal's structure and ground state.", "Learned potentials relaxed some other structures of this formula and put them higher, and DFT didn't calculate them, so one may still be lower."]}, "run_times": {"this_property": ["The learned potential PET-OMat, first guess at the structure, which DFT may not use (3 atoms): 11 s on 4 vCPUs (AMD EPYC).", "The learned potential PET-OMat, screening and relaxations of candidate slabs, 3 runs (at most 112 atoms): from 34 s (1 face) to 4.3 min (13 faces) on 16 vCPUs (AMD EPYC), summing to 5.9 min.", "r²SCAN relaxation in a fixed cell, 4 runs (cell with vacuum): from 16 s (12 atoms, 81 k-points, 4 steps) to 28 s (12 atoms, 81 k-points, 5 steps) on 16 vCPUs (AMD EPYC), summing to 86 s.", "r²SCAN single point, 3 runs (cell with vacuum): from 17 s (15 atoms, 121 k-points) to 23 s (12 atoms, 196 k-points) on 16 vCPUs (AMD EPYC), summing to 58 s.", "r²SCAN single point, 4 runs: from 28 s (3 atoms, 2,783 k-points) to 46 s (12 atoms, 196 k-points, cell with vacuum) on 4 vCPUs (AMD EPYC), summing to 2.3 min.", "Together these used 2.4 vCPU-hours.", "These runs were for 4 cuts of its faces together."]}}